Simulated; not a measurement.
{"formula": "CaMg11Zn", "space_group": "C2/m", "property": "optical response and colour of a metal", "method": {"name": "r²SCAN", "program": "dft", "known_error": "In our tests on 21 metals, its reflectance near 633 nm missed the measured one by 4 percentage points in the median, but by 19 to 28 in copper, TiN and AuAl₂, and in an earlier test by 38 in VN."}, "notes": ["The spectrum is that of independent particles, without local fields or spin–orbit coupling. The free electrons' damping isn't calculated, but taken as 0.1 eV. The transitions between bands are smeared by 0.1 eV, and their lifetimes, which would smooth peaks and dips, are left out.", "A reflectance is a flat surface's at normal incidence, and the colour is that of its mirror reflection in daylight. They and ε are means over polarisations. The film is free-standing and has that mean ε, and the sunlight is AM1.5G. The sphere is far smaller than the wavelength, and a value for a range is a mean over photon energy.", "The lowest plasmon is taken as the first energy at which ε₁ rises through zero with an ε₂ under 2, or under 5 if that zero is sharp. The strongest peak of energy loss can lie far higher. Over 8 eV ε₁ often grazes zero, so the plasmon can be many eV wide, and another zero could have counted. Its energy hasn't been tested against measurement."], "values": {"unscreened_plasma_energy_of_free_electrons_eV": 4.89, "least_unscreened_plasma_energy_over_polarisations_eV": 4.6, "polarisation_of_plasmon_and_onset": "in the direction in which the crystal conducts best", "lowest_plasmon_eV": 10.71, "interband_onset_eV": null, "reflectance_percent": {"450 nm": 84, "550 nm": 84, "633 nm": 84, "650 nm": 84}, "permittivity_at_633_nm": {"ε1": -27, "ε2": 15}, "interband_ε2": {"0.5 eV": 161, "0.75 eV": 78, "1 eV": 55, "1.25 eV": 41, "1.5 eV": 31, "2 eV": 14, "3 eV": 4.0, "5 eV": 1.1}, "plasmonic_quality_−ε1/ε2_at_633_nm": 1.8, "colour_CIELAB": {"L*": 94, "a*": 0, "b*": 0, "C*": 0}, "sunlight_absorbed_by_an_opaque_piece_percent": 16, "daylight_through_a_10_nm_film_percent": 23, "width_of_hyperbolic_range_eV": 0.0, "absorption_of_a_small_sphere_in_water_um2_per_um3": {"400 to 700 nm": 8.2, "700 to 1350 nm": 2.1}, "mean_interband_ε2_from_800_to_2500_nm": 64}, "structure": {"cell": {"a": 5.775, "b": 14.512, "c": 7.695, "beta": 110.42}, "sites": [["Ca", "2a", 0, 0, 0], ["Mg", "2c", 0, 0, 0.5], ["Mg", "4e", 0.25, 0.25, 0], ["Mg", "8j", 0.0999, 0.3949, 0.2204], ["Mg", "8j", 0.1762, 0.1736, 0.3568], ["Zn", "2d", 0, 0.5, 0.5]], "relaxed_in": "r²SCAN", "starting_structure": "a calculated one from the Alexandria database"}, "ground_state": {"method": "r²SCAN", "program": "dft", "energy_above_hull_meV_per_atom": 16, "magnetic_order": "none"}, "notes_on_the_results": {"notes": ["The free electrons' plasma energy is 4.89 eV (5.4 at 8° from a, 4.6 nearly perpendicular to the ab plane and 4.6 along b). The plasmon is given for light polarised in the direction in which the crystal conducts best. With the transitions between bands, the lowest plasmon lies at 10.71 eV, where that polarisation's ε₁ rises through zero and ε₂, with the free electrons' part, is 0.09.", "For light polarised in the direction in which the crystal conducts best, the ε₂ of the transitions between bands is already over 1 at 0.3 eV, the lowest energy that is looked at, so no onset is given. A clear window, in which it stays under 1 just above the plasmon, is looked for only where the plasmon lies under 5 eV.", "The absorption of a small sphere of it in water has no strong, clear peak between 0.5 and 5 eV, but rises to 462 μm² per μm³ by 5 eV. The sphere's plasmon needs ε₁ near −3.5 and a small ε₂."]}, "run_times": {"this_property": ["r²SCAN single point with independent-particle optics (13 atoms, 240 k-points, 159 bands, k·p interpolation between the k-points): 69 s on 16 vCPUs (AMD EPYC)."]}}